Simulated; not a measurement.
{"formula": "Li2SbBS4", "space_group": "Pmn2_1", "property": "spin–orbit splittings at the band edges", "method": {"name": "r²SCAN with spin–orbit coupling", "program": "dft", "known_error": "In our tests on 11 semiconductors with no atom heavier than tellurium, r²SCAN's split-off energies were typically 5% under the measured ones (in Carrier and Wei, arXiv:cond-mat/0403409), while its gaps are usually too narrow, and its spin splittings have had only one test against measurement (Sakano et al., arXiv:1205.3005)."}, "notes": ["The bands, and so the gap, were made self-consistent with spin–orbit coupling, with no atom moved.", "Coordinates of k are in the reciprocal axes of the conventional cell.", "The remaining notes are on the crystal's structure and ground state.", "The gap in r²SCAN is typically 20 to 30% too narrow, by our tests."], "values": {"r²SCAN_gap_without_the_coupling_eV": 1.36, "r²SCAN_gap_with_the_coupling_eV": 1.34, "valence_top_at": "zone-boundary point k = (0.5, 0.5, 0.5)", "conduction_bottom_at": "zone-boundary point k = (0, 0.5, 0)", "valence_spin_splitting_meV": 0, "valence_spin_splitting_coefficient_α_eV_Å": "under 0.05", "conduction_spin_splitting_meV": 0, "conduction_spin_splitting_coefficient_α_eV_Å": "under 0.05"}, "structure": {"cell": {"a": 8.45, "b": 6.278, "c": 5.728}, "sites": [["Li", "4b", 0.2466, 0.1804, 0], ["Sb", "2a", 0, 0.7191, 0.0112], ["B", "2a", 0, 0.3446, 0.4878], ["S", "2a", 0, 0.3465, 0.1425], ["S", "2a", 0, 0.6424, 0.5827], ["S", "4b", 0.1857, 0.1956, 0.5851]], "relaxed_in": "r²SCAN", "starting_structure": "a calculated one from the Alexandria database"}, "ground_state": {"method": "r²SCAN", "program": "dft", "energy_above_hull_meV_per_atom": 58, "magnetic_order": "none"}, "notes_on_the_results": {"notes": ["Without the coupling, neither edge is a threefold level that lies clear of the other bands, so no split-off energy is given.", "Spins at the valence edge: the band's two branches lie within 1 meV of each other. Near the zone-boundary point k = (0.5, 0.5, 0.5) they have no splitting that is linear in k, or one with a coefficient under 0.05 eV Å. The fit gives about 0.029, which is too small to be resolved here.", "Spins at the conduction edge: the band's two branches lie within 1 meV of each other. Near the zone-boundary point k = (0, 0.5, 0) they have no splitting that is linear in k, or one with a coefficient under 0.05 eV Å. The fit gives about 0.034, which is too small to be resolved here."]}, "run_times": {"this_property": ["r²SCAN+SOC single point with band energies (16 atoms, 36 k-points, with a search for the band edges over many further k-points): 51 s on 16 vCPUs (Intel Xeon)."]}}